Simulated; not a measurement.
{"formula": "Ca2FeTa2O8", "space_group": "C2/c", "property": "magnetic ordering temperature, exchange couplings and magnons", "method": {"name": "r²SCAN+U (U = 2.5 eV on Fe) fit to collinear orders' energies, with a classical Monte Carlo", "program": "The DFT code and UppASD 6.0.2", "known_error": "On oxides and fluorides with a U it was mostly too low, and came within a quarter of the measured ordering temperature for 7 of 9 in our first test but only 1 of 11 in a second, where it gave 0.1 to 2 times the measured one, and it was far too high for a ferromagnetic iodide."}, "notes": ["These values belong to the calculated collinear order, which may well not be the real one, and another order would have others.", "The couplings are from the energies of collinear orders, with the relaxed crystal held. 13 runs were made, in cells of up to 52 atoms. The k-meshes have 16 to 36 points.", "The model leaves out anisotropy, which can hold a collinear order against a small gain.", "The Curie–Weiss temperature is much rougher than an ordering temperature, and can have the wrong sign where couplings compete.", "A coupling's neighbours are the number of such pairs that an atom of its first site has, on average.", "With the same couplings, quantum spins S would have mean-field and Curie–Weiss temperatures (S + 1)/S times as large as these classical ones.", "With a U the couplings and magnons may still be too strong. Classical spins order too low, which can hide that in the temperature.", "The values leave out spin–orbit coupling.", "The remaining notes are on the crystal's structure and ground state.", "In our tests on oxides, the gap in r²SCAN with a U missed measured ones by 0.5 eV on average, and was about as often too wide as too narrow.", "r²SCAN+U can choose the wrong magnetic order, or give one to a crystal that really has none."], "caution": "Some of these results are doubtful; see the notes after them.", "structure": {"cell": {"a": 18.785, "b": 6.399, "c": 5.393, "beta": 92.19}, "sites": [["Ca", "8f", 0.2086, 0.1717, 0.2443], ["Fe", "4e", 0, 0.1407, 0.25], ["Ta", "8f", 0.1126, 0.3538, 0.7467], ["O", "8f", 0.0576, 0.1523, 0.5754], ["O", "8f", 0.0707, 0.3801, 0.0783], ["O", "8f", 0.1827, 0.439, 0.4894], ["O", "8f", 0.1852, 0.1565, 0.8376]], "relaxed_in": "r²SCAN+U (U = 2.5 eV on Fe)", "starting_structure": "a calculated one from the Materials Project"}, "values": {"curie_temperature_K": null, "mean_field_temperature_K": null, "curie_weiss_temperature_K": 3.4, "model_keeps_the_order": false, "magnon_bandwidth_meV": null, "mean_spins_with_what_they_induce_μB": {"Fe": 4.0}, "chief_couplings": [{"pair": "Fe–Fe", "distance_Å": 3.24, "neighbours": 2, "J_meV": 0.51}, {"pair": "Fe–Fe", "distance_Å": 5.33, "neighbours": 2, "J_meV": -0.06}, {"pair": "Fe–Fe", "distance_Å": 5.39, "neighbours": 2, "J_meV": 0.01}, {"pair": "Fe–Fe", "distance_Å": 6.4, "neighbours": 2, "J_meV": -0.02}, {"pair": "Fe–Fe", "distance_Å": 9.77, "neighbours": 2, "J_meV": 0.0}]}, "ground_state": {"method": "r²SCAN+U", "program": "dft", "energy_above_hull_meV_per_atom": 95, "magnetic_order": "ferromagnetic", "kind_of_order_is_decided_in_this_method": false}, "notes_on_the_results": {"notes": ["They are fitted to E = −Σ J e·e over pairs of unit vectors, so a positive J favours parallel spins. There are 5 couplings, out to 9.8 Å, which take in those of longer bonds. The fit misses the energies by 0.00 meV per spin, where those energies span 1.1 meV per spin. One of the orders lies 0.16 meV per spin below the calculated order.", "All of one atom's couplings add up to: Fe +0.87 meV.", "Cooled in UppASD, the model ends in a spiral or canted state, 0.16 meV per spin below this order. That gain is 27.2% of the cooled state's energy. In that state the Fe–Fe pairs at 5.33 Å that are parallel in this order have a mean cosine of −1.00, and the Fe–Fe pairs at 6.40 Å that are parallel in this order have a mean cosine of −1.00.", "In a classical Monte Carlo (UppASD) the cooled state orders at 1.4 K, against 4.6 K in mean field. Since that state isn't the collinear order that was calculated, neither of its temperatures is given as a value. In one direction its order has next to no stiffness, since its layers or chains are hardly coupled or since couplings cancel, and a lone layer or chain of such spins never quite orders. So the Monte Carlo's figure is only an estimate: the temperature at which the order spreads across the finite sample that was simulated, or across one of its layers. Whether and where the real crystal orders would depend on its anisotropy and on quantum fluctuations, which are left out.", "The remaining notes are on the crystal's structure and ground state.", "The lowest calculated mixture of competing phases rests on the fitted energy of Fe, with which that metal's compounds are usually off by 0.1 eV for each of its atoms, and seldom by over 0.3. Alloys and other metal-rich compounds of Fe are left out in r²SCAN+U, and one of them might lower the mixture.", "The magnetic order is undecided, since the lowest states are too close to rank with confidence.", "The gap depends on the order: in r²SCAN+U and on the same k-points, another state, with opposed spins and no net moment, has a gap that is 0.10 eV wider."]}, "run_times": {"this_property": ["r²SCAN+U single point, 13 runs (spin-polarised): from 10 s (26 atoms, 36 k-points) to 60 s (52 atoms, 18 k-points) on 16 vCPUs, summing to 6.4 min.", "UppASD, classical Heisenberg Monte Carlo temperature scan with the model's ground state (2 spins and 10 couplings per cell, supercells of some thousands of spins): 44 s on 16 vCPUs (AMD EPYC).", "Together these used 1.9 vCPU-hours."]}}